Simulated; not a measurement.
{"formula": "RbPt2S3", "space_group": "R-3m", "property": "point defect", "of": {"defect": "Rb vacancy"}, "method": {"name": "r²SCAN supercell at one k-point, searched from several starting structures in PBEsol, corrected for its size, and set against HSE06's band edges", "program": "VASP 6.6.1, with our DFT code for the band edges and the permittivity, and pydefect 0.10.1 for the correction"}, "notes": ["Charges from +3 to −1 were calculated, in a supercell of 48 atoms whose images lie 10.6 Å apart. There, at one mean-value k-point, away from Γ, VASP relaxed eleven defect structures with PBEsol, and then, with r²SCAN, the best at each charge that the defect held. A relaxation stops, often at its first step in the second functional, once it is predicted to gain under 4 meV more in the first or 8 meV in the second, and that gain is counted. One that runs out of steps may have up to 50 meV left. The size correction (after Kumagai and Oba) uses a static permittivity of 5.3 to 12.5 by axis.", "This method has missed carriers that trap themselves on low-spin Co in its oxides, so it may miss one on Pt here, and a level near a band edge may in truth be deeper.", "The remaining notes are on the crystal's structure and ground state.", "The gap in r²SCAN is typically 20 to 30% too narrow, by our tests.", "With spin–orbit coupling a gap in r²SCAN is usually too narrow, so it needn't be nearer the real one than the gap without."], "caution": "Some of these results are doubtful; see the notes after them.", "structure": {"cell": {"a": 7.096, "c": 20.192}, "sites": [["Rb", "6c", 0, 0, 0.194], ["Pt", "3a", 0, 0, 0], ["Pt", "9e", 0.5, 0, 0], ["S", "18h", 0.1628, 0.8372, 0.6086]], "relaxed_in": "r²SCAN", "starting_structure": "a calculated one from the Materials Cloud three-dimensional crystals database, as copied in the data set Massive Atomic Diversity"}, "values": {"host_band_gap_eV": 2.17, "stable_charges": [0, -1], "further_charges_may_be_stable": true, "transition_levels": [{"charges": "0/-1", "above_valence_band_eV": 0.21, "below_conduction_band_eV": 1.95, "kind": "probably a shallow acceptor"}], "formation_energy_with_fermi_level_at_valence_band_top_eV": {"0": 1.18, "-1": 1.39}, "formation_energy_with_fermi_level_in_mid_gap_eV": 0.31, "growth_for_these_energies": {"favours_the_defect": "most", "chemical_potentials_from_elements_at_0_K_eV": {"Rb": -2.48}, "in_equilibrium_with": ["solid PtS₂ from the Materials Project", "solid PtS from the Materials Project"]}, "opposite_growth": {"chemical_potentials_from_elements_at_0_K_eV": {"Rb": -1.68}, "in_equilibrium_with": ["solid Rb₂Pt₃S₄ from the Materials Project", "solid Rb₂PtS₂ from the Materials Project"], "adds_to_formation_energy_eV": 0.8}, "unpaired_electrons": {"0": 1, "-1": 0}}, "ground_state": {"method": "r²SCAN", "program": "our DFT code", "energy_above_hull_meV_per_atom": 0, "magnetic_order": "none"}, "notes_on_the_results": {"notes": ["Aligned by the mean electrostatic potential, HSE06's valence-band top lies 0.49 eV below r²SCAN's, and its conduction-band bottom 0.25 eV above r²SCAN's, whose gap is 1.44 eV with the supercell's settings. These values leave out spin–orbit coupling, which narrows the ground state's gap by 0.10 eV. Unless it is said below, a deep level stays put while those edges move, so its depth changes by that edge's shift.", "At a charge of 0 the hole has a wide orbital made of the band's own states, so that hole's energy is counted from the valence-band top, and moves with it from r²SCAN to HSE06.", "At a charge of 0, with one unpaired electron, its 9 nearest S (at first 3.45 to 3.91 Å away) move by under 0.05 Å on average, and its 4 nearest Pt (at first 3.48 to 3.92 Å away) move by under 0.05 Å on average. At a charge of −1, its 9 nearest S (at first 3.45 to 3.91 Å away) move by under 0.05 Å on average, and its 4 nearest Pt (at first 3.48 to 3.92 Å away) move about 0.05 Å outwards.", "The following capture's numbers are only for information, and aren't settled, since a carrier has a wide orbital, which so small a cell confines. At a charge of 0 the defect can capture an electron from the conduction-band bottom, which frees 1.95 eV. The atoms then move, by 2.5 amu^½ Å in mass-weighted distance, and give 0.19 eV to phonons, so the emission peaks at 1.76 eV. Of that relaxation, 0.06 eV is the correction for the cell's size, mostly for the ions' polarisation beyond it. The motion and its forces are only those within the cell. By the forces that set off that motion, the phonons' mean energy is 29 meV, and so the Huang–Rhys factor is 6.5. That makes the band 0.18 eV wide at half its height in the cold, and 0.25 eV at 300 K. The two states' parabolas cross 4.1 eV up, which is the classical barrier to capture without light. Any error in HSE06's gap passes into these energies.", "These further numbers aren't settled. A state at a charge of +3 isn't counted, since a carrier is too loosely held for this method to be trusted on its energy. If it is counted, then by r²SCAN's own states, at +3, +1, 0 and −1, (+3/0) lies 0.13 eV above the valence-band top. A carrier in a wide orbital is counted from its band edge there, and moves with it from r²SCAN to HSE06. The energy of so spread a hole depends on the cell. At its one k-point, the perfect crystal's highest filled level lies 0.06 eV below the valence-band top.", "The charge +1 would be stable if its energy weren't taken to move with the valence-band top from r²SCAN to HSE06. In our runs HSE06 gave about two thirds of such defects a positive charge, so any level near that band may be wrong, and +1 may be stable.", "With the Fermi level at the valence-band top, the formation energy is 1.24 eV at a charge of +1. By these runs that charge is never stable, and in a larger cell the defect may not keep it.", "With the Fermi level less than 0.78 eV below the conduction-band bottom its energy is below zero, so it would form until it had pushed the Fermi level back.", "The level (0/−1) is probably shallow, since nearly all of its depth is the correction for the cell's size."], "on_the_method": {"known_error": "This sort of defect wasn't checked systematically, but donors' levels deeper than 0.1 eV were 0.4 eV from measured ones on average, and anion vacancies' 0.6 eV; formation energies were 0.5 eV off for Schottky and Frenkel pairs, nearly all in halides, and a like calculation of neutral oxygen vacancies was 0.8 eV off."}}, "run_times": {"this_property": ["Our DFT code, r²SCAN single point (12 atoms, 50 k-points): 7 s on 4 vCPUs (AMD EPYC).", "Our DFT code, HSE06 single point with band energies (12 atoms, 4×4×4 k-mesh, bands at 1 k-point): 53 s on 16 vCPUs (AMD EPYC).", "Our DFT code, r²SCAN single point with band energies (12 atoms, 4×4×4 k-mesh, bands at 4 k-points): 9 s on 4 vCPUs (AMD EPYC).", "Our DFT code, r²SCAN DFPT Γ-point phonons, permittivity and Born charges with their ground state (12 atoms, 108 k-points, further k-points of its own for the field's response): 54 s on 16 vCPUs (AMD EPYC).", "pydefect, finite-size charge corrections, 14 runs: 2 to 3 s each on 4 vCPUs (AMD EPYC), summing to 33 s.", "Its runs, timed or not, include those on the perfect crystal, and any on an element, but not those behind its hull of competing phases."]}}